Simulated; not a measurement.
{"material": "amorphous La₁O₁.₀₉N₀.₂₇ on GaN", "family": "amorphous insulators on GaN and silicon carbide", "design": {"channel": "GaN", "host": "La", "guest": null, "share": 0.3, "nitrogen": 0.2}, "what": "one cell of amorphous La₁O₁.₀₉N₀.₂₇", "formula": "La39N11O42", "method": "Quenched from the melt with the learned potential PET-MAD, which also gave the vibrations, and relaxed with its cell in r²SCAN (our DFT code). The gap with vibrations is from one snapshot, so its difference from the gap at rest is noisy. A gap is at Γ. It passes over one filled level for every 20 anions, and up to as many empty ones that are spread over fewer than ten atoms. The optical permittivity is from r²SCAN in VASP.", "check_against_measurements": {"summary": "Barriers for holes were compared with 18 photoemission values from three groups, mostly of simple oxides on GaN. A change of insulator within one group's values was 0.63 eV off, against 1.03 eV for predicting no change, but among the metal oxides alone it was hardly better than predicting no change. Barriers for electrons failed the same check (1.6 eV off, no better than no change), and oxynitrides, the interface's own dipole and the other properties are unchecked.", "properties": {"barrier for holes": {"bar": "missed, with an error in a change of 0.63 eV, where 0.5 was allowed and predicting no change gives 1.03", "least_change_taken_as_resolved": "0.65 eV"}}, "failed": {"barrier for electrons": "an error in a change of 1.63 eV, against a bar of 0.50 and 1.60 for predicting no change"}}, "known_limit": "Against 12 measured cases on GaN and SiC, ten of this method's conduction edges were within about 0.8 eV, as often high as low. MgO's was about 3 eV too low, and that of an oxide of Al and Ti 1.5 eV too high. So a change in the barrier for electrons between insulators was no better than predicting none.", "caveats": ["By our own rule, a cell is partly crystallised if its cations' strongest Bragg peak is over half a perfect crystal's. Glassy ones have 0.15 to 0.4 of it, and some lie between.", "The hybrid's gaps of these glasses can miss those of real films by about 2 eV either way. Silica's is 9.9 eV against a measured 8.9 (Afanas'ev and Stesmans, 2000), and MgO's barriers on GaN are 2.3 eV for holes and 0.1 for electrons, against a measured 1.2 and 2.8 (Supardan and colleagues, 2019)."], "quench_ps": 14.1, "partly_crystallised": true, "density_g_cm3": 5.848, "optical_permittivity_zz": 4.818, "gap_ev": {"r2scan": 2.176, "hse06": 2.903, "dielectric_dependent_pbe0": 3.326, "dielectric_dependent_pbe0_with_vibrations": 3.179}, "cations": {"La": {"anions_around": 5.59, "median_bond_angstrom": 2.451}}, "largest_force_left_ev_angstrom": 0.041, "structure_from_learned_potential": {"lattice_angstrom": [[12.044, 0.0, 0.0], [0.0, 12.044, 0.0], [0.0, 0.0, 12.044]], "sites_fractional": [["La", 0.803, 0.8689, 0.9362], ["La", 0.561, 0.9386, 0.7711], ["La", 0.7907, 0.0542, 0.6174], ["N", 0.9853, 0.0138, 0.5864], ["La", 0.56, 0.2153, 0.3396], ["La", 0.3088, 0.4271, 0.4875], ["O", 0.053, 0.6094, 0.0831], ["O", 0.8424, 0.3905, 0.966], ["La", 0.3721, 0.7668, 0.2877], ["La", 0.7739, 0.3883, 0.4981], ["La", 0.145, 0.6948, 0.5102], ["La", 0.0268, 0.6565, 0.8817], ["N", 0.1056, 0.4735, 0.8432], ["N", 0.6837, 0.0999, 0.7748], ["La", 0.6039, 0.7263, 0.0923], ["La", 0.0503, 0.4758, 0.644], ["O", 0.6271, 0.3392, 0.8488], ["La", 0.5161, 0.3866, 0.9894], ["N", 0.597, 0.2619, 0.1154], ["O", 0.1916, 0.0711, 0.6917], ["O", 0.4348, 0.0727, 0.6849], ["O", 0.446, 0.4091, 0.6321], ["La", 0.6116, 0.8772, 0.4282], ["O", 0.1742, 0.1044, 0.4269], ["O", 0.6447, 0.5262, 0.0524], ["La", 0.0335, 0.7887, 0.1564], ["La", 0.5624, 0.2401, 0.6826], ["O", 0.4984, 0.7364, 0.6891], ["O", 0.4028, 0.6158, 0.1548], ["La", 0.3227, 0.8638, 0.9994], ["O", 0.1866, 0.4231, 0.141], ["La", 0.8182, 0.7362, 0.6558], ["La", 0.5133, 0.5147, 0.2816], ["O", 0.7238, 0.5091, 0.6608], ["La", 0.3252, 0.6933, 0.7543], ["O", 0.6519, 0.3891, 0.3384], ["N", 0.009, 0.6878, 0.6556], ["La", 0.0828, 0.1832, 0.5815], ["O", 0.6142, 0.8257, 0.9259], ["O", 0.8485, 0.5108, 0.3138], ["O", 0.9966, 0.8535, 0.9686], ["N", 0.7905, 0.7962, 0.1454], ["La", 0.7391, 0.5069, 0.8604], ["La", 0.544, 0.0527, 0.0996], ["O", 0.4651, 0.867, 0.1411], ["O", 0.5851, 0.709, 0.2917], ["N", 0.168, 0.1607, 0.1482], ["O", 0.865, 0.8977, 0.7521], ["O", 0.9657, 0.1743, 0.9327], ["La", 0.3122, 0.1172, 0.8354], ["O", 0.0045, 0.7141, 0.3418], ["La", 0.7659, 0.3944, 0.1667], ["La", 0.7638, 0.1945, 0.9254], ["O", 0.1294, 0.5047, 0.4433], ["O", 0.3795, 0.541, 0.8908], ["O", 0.6969, 0.6882, 0.5004], ["O", 0.6308, 0.0372, 0.2934], ["O", 0.6654, 0.9119, 0.6057], ["O", 0.4068, 0.1227, 0.2236], ["La", 0.0653, 0.9188, 0.7403], ["La", 0.8003, 0.9812, 0.2177], ["O", 0.4244, 0.9185, 0.4078], ["O", 0.4386, 0.015, 0.9337], ["La", 0.2907, 0.4092, 0.7842], ["La", 0.5535, 0.5901, 0.5868], ["La", 0.0091, 0.9195, 0.4192], ["La", 0.0377, 0.5041, 0.2665], ["N", 0.9524, 0.3363, 0.1866], ["La", 0.0302, 0.3495, 0.0014], ["O", 0.2041, 0.8571, 0.4145], ["O", 0.8317, 0.6737, 0.8487], ["O", 0.2498, 0.5683, 0.6363], ["La", 0.0374, 0.1941, 0.2837], ["O", 0.2292, 0.8303, 0.6526], ["O", 0.3439, 0.2886, 0.9399], ["La", 0.2555, 0.0114, 0.269], ["O", 0.417, 0.5871, 0.4305], ["O", 0.2146, 0.7227, 0.91], ["N", 0.2245, 0.845, 0.16], ["La", 0.0585, 0.0424, 0.0292], ["N", 0.999, 0.005, 0.2374], ["La", 0.2526, 0.5746, 0.042], ["O", 0.1963, 0.3375, 0.6288], ["N", 0.6737, 0.2256, 0.5285], ["La", 0.3165, 0.2792, 0.1484], ["O", 0.1975, 0.9871, 0.9094], ["O", 0.4024, 0.3554, 0.3234], ["La", 0.7982, 0.6949, 0.3288], ["O", 0.7438, 0.037, 0.0373], ["O", 0.947, 0.3303, 0.5575], ["La", 0.3051, 0.9755, 0.5524], ["O", 0.8149, 0.8877, 0.3974]]}, "structure_after_r2scan": {"lattice_angstrom": [[12.337, 0.225, -0.129], [0.225, 12.221, -0.28], [-0.129, -0.28, 11.769]], "sites_fractional": [["La", 0.8058, 0.8703, 0.9418], ["La", 0.5582, 0.937, 0.7694], ["La", 0.7927, 0.031, 0.6143], ["N", 0.9883, 0.0161, 0.593], ["La", 0.568, 0.2249, 0.3173], ["La", 0.3187, 0.4336, 0.4781], ["O", 0.0581, 0.617, 0.0801], ["O", 0.845, 0.3922, 0.9595], ["La", 0.3634, 0.7655, 0.2942], ["La", 0.7704, 0.3733, 0.5087], ["La", 0.133, 0.6903, 0.5146], ["La", 0.0266, 0.6454, 0.866], ["N", 0.103, 0.4631, 0.8313], ["N", 0.6782, 0.0946, 0.7776], ["La", 0.6057, 0.7328, 0.0946], ["La", 0.0549, 0.4606, 0.6205], ["O", 0.6282, 0.339, 0.8452], ["La", 0.519, 0.3826, 0.9896], ["N", 0.6136, 0.2664, 0.1112], ["O", 0.192, 0.0656, 0.705], ["O", 0.4304, 0.0691, 0.6916], ["O", 0.4448, 0.4104, 0.6266], ["La", 0.6059, 0.8829, 0.4171], ["O", 0.1801, 0.0802, 0.4455], ["O", 0.6374, 0.5289, 0.0511], ["La", 0.0394, 0.7931, 0.154], ["La", 0.5624, 0.2285, 0.6792], ["O", 0.4856, 0.7471, 0.695], ["O", 0.3898, 0.6077, 0.1623], ["La", 0.3066, 0.8644, 0.0042], ["O", 0.1782, 0.4216, 0.1256], ["La", 0.8157, 0.7226, 0.6567], ["La", 0.5238, 0.5229, 0.2795], ["O", 0.7199, 0.5112, 0.6635], ["La", 0.3216, 0.6878, 0.7567], ["O", 0.6652, 0.396, 0.3429], ["N", 0.9939, 0.6518, 0.6513], ["La", 0.0874, 0.175, 0.5941], ["O", 0.6159, 0.8547, 0.9473], ["O", 0.8521, 0.538, 0.2695], ["O", 0.9959, 0.8711, 0.9775], ["N", 0.78, 0.8107, 0.1561], ["La", 0.7357, 0.5076, 0.8634], ["La", 0.5496, 0.0264, 0.088], ["O", 0.4555, 0.866, 0.1427], ["O", 0.5782, 0.7157, 0.2891], ["N", 0.1757, 0.1654, 0.1721], ["O", 0.8675, 0.8884, 0.7507], ["O", 0.9694, 0.172, 0.9217], ["La", 0.3117, 0.115, 0.8472], ["O", 0.0048, 0.7224, 0.3425], ["La", 0.7734, 0.398, 0.1624], ["La", 0.7629, 0.1926, 0.9279], ["O", 0.1342, 0.5053, 0.4277], ["O", 0.3745, 0.5405, 0.8826], ["O", 0.6939, 0.6813, 0.4966], ["O", 0.6231, 0.035, 0.2894], ["O", 0.659, 0.9021, 0.6039], ["O", 0.4171, 0.1259, 0.206], ["La", 0.0621, 0.9306, 0.7608], ["La", 0.8002, 0.9957, 0.2325], ["O", 0.4222, 0.92, 0.4153], ["O", 0.4283, 0.001, 0.9338], ["La", 0.295, 0.4042, 0.7709], ["La", 0.5557, 0.6005, 0.5871], ["La", 0.0247, 0.9287, 0.4186], ["La", 0.0371, 0.5083, 0.2521], ["N", 0.9548, 0.3305, 0.1834], ["La", 0.028, 0.3462, 0.9876], ["O", 0.2167, 0.8308, 0.426], ["O", 0.8282, 0.6721, 0.8548], ["O", 0.2459, 0.5642, 0.6334], ["La", 0.0355, 0.2125, 0.3049], ["O", 0.2057, 0.823, 0.6693], ["O", 0.3457, 0.2935, 0.9367], ["La", 0.2753, 0.0256, 0.2732], ["O", 0.4249, 0.591, 0.4322], ["O", 0.2067, 0.7182, 0.9132], ["N", 0.2167, 0.8588, 0.1697], ["La", 0.0508, 0.0558, 0.0505], ["N", 0.9907, 0.029, 0.2541], ["La", 0.2499, 0.5666, 0.0354], ["O", 0.2074, 0.3304, 0.6053], ["N", 0.6772, 0.2178, 0.5273], ["La", 0.3122, 0.2809, 0.1458], ["O", 0.1907, 0.9984, 0.9278], ["O", 0.4149, 0.3627, 0.3097], ["La", 0.807, 0.7096, 0.3317], ["O", 0.7638, 0.0417, 0.0413], ["O", 0.9562, 0.3165, 0.5186], ["La", 0.2994, 0.9555, 0.566], ["O", 0.8211, 0.9051, 0.4145]]}, "run_times": ["r²SCAN and HSE06 on the channel's crystal in our DFT code (4 atoms): 11 s on 16 vCPUs (Intel Xeon).", "melt, quench and vibrations of the glass with PET-MAD, 6 runs (92 atoms): 1,346 to 2,414 s each on 4 vCPUs (AMD EPYC).", "r²SCAN relaxation of the glass in our DFT code, 6 runs (92 atoms): 142 to 926 s each on 16 vCPUs (AMD EPYC, Intel Xeon).", "levels of the glass in our DFT code, once with HSE06 and twice with dielectric-dependent PBE0, 6 runs (92 atoms): 283 to 610 s each on 16 vCPUs (AMD EPYC, Intel Xeon).", "melt and quench of the insulator on the channel with PET-MAD, 10 runs (273 atoms): 630 to 2,252 s each on 16 vCPUs (AMD EPYC, Intel Xeon).", "r²SCAN relaxation of the stack in our DFT code, 10 runs (363 atoms): 687 to 2,094 s each on 16 vCPUs (AMD EPYC, Intel Xeon)."]}